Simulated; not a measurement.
{"formula": "V2O3(SeO3)2", "space_group": "P2_1/c", "property": "effective masses", "method": {"name": "r²SCAN without spin–orbit coupling or phonons, as the bare bands' conductivity masses, averaged over each edge's carriers at 300 K", "program": "The DFT code and BoltzTraP2 26.3.1"}, "notes": ["A carrier's mass is the harmonic mean over directions.", "The distance to the next band is the least at one k-point, among the states within 0.1 eV of the edge.", "Values are capped at 50 mₑ. A heavier mass is only rough, and the interpolation's noise can make it far too light.", "The remaining notes are on the crystal's structure and ground state.", "In our tests on thirteen oxides of pentavalent V, the gap in r²SCAN was from 13% narrower than the measured one to 30% wider, and more often wider."], "caution": "Some of these results are doubtful; see the notes after them.", "structure": {"cell": {"a": 8.058, "b": 10.355, "c": 10.423, "beta": 126.72}, "sites": [["V", "4e", 0.0188, 0.1032, 0.2934], ["V", "4e", 0.3721, 0.0312, 0.7167], ["Se", "4e", 0.2445, 0.3366, 0.6329], ["Se", "4e", 0.3166, 0.6559, 0.8764], ["O", "4e", 0.0865, 0.7265, 0.7269], ["O", "4e", 0.1046, 0.5491, 0.3817], ["O", "4e", 0.1381, 0.5444, 0.149], ["O", "4e", 0.223, 0.5298, 0.926], ["O", "4e", 0.2358, 0.186, 0.2903], ["O", "4e", 0.2435, 0.1777, 0.577], ["O", "4e", 0.3682, 0.5747, 0.7641], ["O", "4e", 0.4479, 0.0886, 0.8823], ["O", "4e", 0.4955, 0.6388, 0.2666]], "relaxed_in": "r²SCAN", "starting_structure": "a measured one from the Crystallography Open Database"}, "values": {"electron_mass_mₑ": 8.9, "electron_masses_by_direction_mₑ": {"along a": 3.9, "along b": 13, "normal to the ab plane": "over 50"}, "electron_density_of_states_mass_mₑ": 9.5, "effective_density_of_conduction_states_at_300_K_per_cm3": 7.4e+20, "conduction_bottom_at": "Γ", "distance_to_the_next_conduction_band_eV": 0.0, "hole_mass_mₑ": 3.4, "hole_masses_by_direction_mₑ": {"at 10° from the normal to the ab plane": 1.7, "along b": 4.8, "at 10° from a": 12}, "hole_density_of_states_mass_mₑ": 4.2, "effective_density_of_valence_states_at_300_K_per_cm3": 2.2e+20, "valence_top_at": "Γ", "distance_to_the_next_valence_band_eV": 0.0}, "ground_state": {"method": "r²SCAN", "program": "dft", "energy_above_hull_meV_per_atom": 0, "magnetic_order": "none"}, "notes_on_the_results": {"notes": ["Electrons, whose edge lies at Γ: 3.94 mₑ along a, 13.4 along b and 97 normal to the ab plane, with a harmonic mean of 8.86. Their density-of-states mass, with all bands and valleys, is 9.52 mₑ. At the edge's own wavevector, the next band lies 0.04 eV higher. Among the states within 0.1 eV of the edge, that vertical distance falls to zero."], "on_the_method": {"known_error": "We have no test on bands as narrow as its electrons' and holes', whose masses depend strongly on the functional, and whose real carriers often hop as small polarons."}}, "run_times": {"this_property": ["r²SCAN single point with band energies, 6 runs (52 atoms, 16 k-points): from 13 s (bands at 1 k-point) to 2.3 min (bands at 320 k-points) on 16 vCPUs (AMD EPYC), summing to 7.6 min.", "BoltzTraP2, band interpolation and Boltzmann transport (52 atoms, 14 bands, 254 irreducible k-points): 4 s on 4 vCPUs (AMD EPYC).", "Together these used 2.0 vCPU-hours."]}}